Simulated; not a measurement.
{"reaction": "InCl2(OPh) → InCl2 + OPh", "what": "Loss of OPh from dichloro(phenoxo)indium as a radical, in the gas", "ligands": {"OPh": "phenoxo"}, "about": "Each species is calculated as one uncharged molecule in vacuum, in its lowest form found, whatever its form in a real solid, liquid or vapour. Molecules are chosen to fill series, and some have never been made.", "series": ["Loss of OPh from MCl2(OPh) as a radical, in the gas", "Loss of X from InCl2X as a radical, in the gas"], "method": {"program": "The DFT code, in Gaussian basis sets, with all electrons and scalar relativity (X2C).", "structures": "Shapes, conformers and spins were searched with the learned potential OrbMol-v2. The lowest few of each spin were then relaxed in PBE0-D3(BJ), which also gave the harmonic vibrations. That used x2c-TZVPPall on C and H, and the energies' basis on other atoms.", "energies": "Single points on those structures, each with a search for lower electronic states, in x2c-TZVPPall (quadruple zeta from K on) with added diffuse functions, and with no counterpoise correction. Open shells are unrestricted, and so is a singlet where that lowers it. Each species has the spin that is lowest in ωB97M-V, which is the main method. ωB97M(2) is a double hybrid.", "CCSD(T)": "On restricted Hartree–Fock orbitals, in x2c-TZVPPall, plus MP2's change on going to x2c-QZVPPall with added diffuse functions. Hf to Hg instead have cc-pwCVTZ-PP and cc-pwCVQZ-PP, with core potentials. The valence is correlated, with any shells just under it, and the rest is frozen. It isn't extrapolated to a complete basis.", "thermal_terms": "An ideal gas at 1 bar, of rigid rotors with PBE0-D3(BJ)'s unscaled harmonic vibrations. The entropy of modes under about 100 cm⁻¹ is damped by Grimme's formula. Only one conformer counts, so entropies and free energies of floppy molecules are rough. All the methods share these terms, and the spin–orbit shift.", "charges_and_bond_orders": "Intrinsic charges and spin populations come from the DFT code's own form of intrinsic atomic orbitals, and bond orders are Wiberg–Mayer indices in similar orbitals.", "spin_orbit_coupling": "Its shift is that of self-consistent two-component PBE0, in a triple-zeta basis with spin–orbit core potentials on heavy atoms. A light degenerate radical has its first-order lowering instead, and a free F, Cl or Br atom has its hydride's shift plus that lowering (an atom's from the DFT code's built-in PBE atom)."}, "check_against_measurements": "This reaction counts as unchecked, as the check had too few cases like it. On 36 measured main-group bond enthalpies (nearly all to H, halogens or alkyls, and none of them to Ga or In), ωB97M-V is off by a mean of 10 kJ/mol (3.1%), and passes the marks that were set beforehand.", "check_of_the_search": "Of 139 random reactions that were searched again, with 2.5 times the effort and other random starts, 0 of 263 species and 2 of 32 saddles came out over 4 kJ/mol lower. The largest fall in a barrier was 41 kJ/mol (13%). The reaction enthalpies moved by a mean of 0.1 kJ/mol (0.04%). That leaves out 1 whose repeat hadn't ended.", "products_less_reactants": {"enthalpy_at_298_K_kJ_per_mol": {"ωB97M-V": 218.6, "PBE0-D3(BJ)": 203.6, "r²SCAN-D4": 198.3, "ωB97M(2)": 226.9, "CCSD(T)": 223.2}, "agreement": "The 5 values agree on its sign. They span 29 kJ/mol, or 13% of ωB97M-V's.", "its_parts_kJ_per_mol": {"ωB97M-V electronic energy": 227.1, "spin–orbit shift": 0.0, "PBE0-D3(BJ) zero-point energy": -7.7, "heating to 298 K": -0.7}, "PBE0-D3(BJ)_entropy_at_298_K_J_per_mol_K": 170, "ωB97M-V_Gibbs_energy_at_1_bar_kJ_per_mol": {"298 K": 168, "500 K": 130, "700 K": 92}, "D3(BJ)_dispersion's_part_of_PBE0's_value_kJ_per_mol": 10.3}, "the_broken_bond_in_PBE0-D3(BJ)": {"ligand": "OPh", "distances_Å": {"In–O": 1.974}, "bond_order": 0.73, "relaxed_force_constant_N_per_m": 290, "ligand's_intrinsic_charge_e": -0.47, "ligand's_Bader_charge_e": -0.61, "electronic_energy_to_part_the_unrelaxed_fragments_kJ_per_mol": 242, "their_relaxation_afterwards_kJ_per_mol": {"the rest": -4, "the ligand": -27}}, "ceilings_on_the_rate": {"method": "A rough ceiling, as no path was searched: the equilibrium constant, times the rate at which the two products would rejoin if every collision of hard spheres 5 Å across did so, and at most kT/h. A barrier to rejoining, a change of spin or the need to line up makes the real rate lower, perhaps by powers of ten. It's the forward rate alone, in the high-pressure limit, so a small molecule at a reactor's pressure can be far slower, and a surface far faster. The rates aren't checked against measurements, and an error of 10 kJ/mol changes one 8-fold at 300 °C. The methods share their entropies, whose error can be tenfold too, and isn't in the spread.", "200 °C": {"log10_of_the_rate_per_s": {"ωB97M-V": -5.2, "PBE0-D3(BJ)": -3.6, "r²SCAN-D4": -3.0, "ωB97M(2)": -6.1, "CCSD(T)": -5.7}, "spread_across_methods_in_powers_of_ten": 3.2, "in_ωB97M-V": {"set_by": "the products' parting", "ΔH_kJ_per_mol": 217, "log10_of_the_prefactor_of_exp(−ΔH/RT)_per_s": 18.7}}, "300 °C": {"log10_of_the_rate_per_s": {"ωB97M-V": -0.9, "PBE0-D3(BJ)": 0.4, "r²SCAN-D4": 0.9, "ωB97M(2)": -1.7, "CCSD(T)": -1.4}, "spread_across_methods_in_powers_of_ten": 2.6, "in_ωB97M-V": {"set_by": "the products' parting", "ΔH_kJ_per_mol": 215, "log10_of_the_prefactor_of_exp(−ΔH/RT)_per_s": 18.7}}, "400 °C": {"log10_of_the_rate_per_s": {"ωB97M-V": 2.1, "PBE0-D3(BJ)": 3.2, "r²SCAN-D4": 3.6, "ωB97M(2)": 1.4, "CCSD(T)": 1.7}, "spread_across_methods_in_powers_of_ten": 2.2, "in_ωB97M-V": {"set_by": "the products' parting", "ΔH_kJ_per_mol": 214, "log10_of_the_prefactor_of_exp(−ΔH/RT)_per_s": 18.7}}}, "species": [{"species": "InCl2(OPh)", "name": "dichloro(phenoxo)indium", "formula": "C6H5Cl2InO", "spin": "singlet", "starts_relaxed": {"by the learned potential": 32, "by DFT, until clearly higher": 2}, "in_PBE0-D3(BJ)": {"bonds_to_the_centre": [{"ligand": "Cl", "count": 2, "distances_Å": {"In–Cl": 2.292}, "bond_order": 0.95, "relaxed_force_constant_N_per_m": 233, "ligand's_intrinsic_charge_e": -0.34}, {"ligand": "OPh", "count": 1, "distances_Å": {"In–O": 1.974}, "bond_order": 0.73, "relaxed_force_constant_N_per_m": 290, "ligand's_intrinsic_charge_e": -0.47}], "angles_degrees": {"Cl–In–Cl": [122], "Cl–In–O": [115, 123]}, "centre's_charge_e": {"intrinsic": 1.16, "Bader": 1.71}, "dipole_moment_D": 0.8, "highest_filled_level_eV": -6.7, "orbital_gap_eV": 3.96, "zero_point_energy_kJ_per_mol": 253.5, "entropy_at_298_K_J_per_mol_K": 451, "strongest_harmonic_infrared_bands_[cm⁻¹,km/mol]": [[396, 71], [872, 80], [1286, 284], [1530, 137], [1660, 86]], "atoms_Å": "In 0.000 0.000 0.000; Cl -1.154 -1.721 0.979; Cl -0.290 2.181 0.664; C 2.273 0.189 -3.443; C 3.173 1.005 -4.106; C 3.893 1.972 -3.418; C 3.704 2.113 -2.052; C 2.810 1.296 -1.378; C 2.087 0.329 -2.070; O 1.228 -0.520 -1.455; H 1.707 -0.568 -3.971; H 3.311 0.885 -5.174; H 4.592 2.611 -3.942; H 4.259 2.862 -1.500; H 2.675 1.409 -0.307"}}, {"species": "InCl2", "name": "indium dichloride", "formula": "Cl2In", "spin": "doublet", "⟨S²⟩_in_ωB97M-V": 0.755, "starts_relaxed": {"by the learned potential": 8, "by DFT, until clearly higher": 3}, "in_PBE0-D3(BJ)": {"bonds_to_the_centre": [{"ligand": "Cl", "count": 2, "distances_Å": {"In–Cl": 2.352}, "bond_order": 0.95, "relaxed_force_constant_N_per_m": 178, "ligand's_intrinsic_charge_e": -0.36}], "angles_degrees": {"Cl–In–Cl": [119]}, "centre's_charge_e": {"intrinsic": 0.72, "Bader": 1.12}, "centre's_intrinsic_spin_population": 0.67, "dipole_moment_D": 2.57, "highest_filled_level_eV": -7.11, "orbital_gap_eV": 2.65, "zero_point_energy_kJ_per_mol": 4.5, "entropy_at_298_K_J_per_mol_K": 312, "strongest_harmonic_infrared_bands_[cm⁻¹,km/mol]": [[320, 19], [349, 82]], "atoms_Å": "In 0.000 0.000 0.000; Cl -2.211 -0.617 0.513; Cl 1.285 -1.389 -1.397"}}, {"species": "OPh", "name": "phenoxyl radical", "formula": "C6H5O", "smiles": "[O]c1ccccc1", "spin": "doublet", "⟨S²⟩_in_ωB97M-V": 0.799}], "run_times": ["search over shapes, conformers and spins, with the learned potential OrbMol-v2, 3 runs (3 to 15 atoms): 12 to 109 s each on 4 vCPUs (AMD EPYC).", "PBE0-D3(BJ) relaxations and vibrations, in the DFT code (15 atoms): 290 s on 8 vCPUs (AMD EPYC).", "single points in four functionals, with PBE0's charges and bond orders, in the DFT code (15 atoms): 193 s on 8 vCPUs (AMD EPYC).", "PBE0-D3(BJ) relaxations and vibrations, in the DFT code, 2 runs (3 to 12 atoms): 102 to 124 s each on 4 vCPUs (AMD EPYC).", "single points in four functionals, with PBE0's charges and bond orders, in the DFT code, 2 runs (3 to 12 atoms): 43 to 112 s each on 4 vCPUs (AMD EPYC).", "PBE0 single points without and with spin–orbit coupling, in the DFT code (15 atoms): 17 s on 8 vCPUs (AMD EPYC).", "CCSD(T) in a triple-zeta basis, and MP2 in a quadruple-zeta one, in the DFT code, 2 runs (12 to 15 atoms): 214 to 582 s each on 16 vCPUs (AMD EPYC).", "PBE0 single points without and with spin–orbit coupling, in the DFT code, 2 runs (3 to 12 atoms): 23 to 41 s each on 4 vCPUs (AMD EPYC).", "CCSD(T) in a triple-zeta basis, and MP2 in a quadruple-zeta one, in the DFT code (3 atoms): 14 s on 8 vCPUs (AMD EPYC).", "PBE0-D3(BJ) single points of the two unrelaxed fragments, in the DFT code (12 atoms): 8 s on 4 vCPUs (AMD EPYC)."]}